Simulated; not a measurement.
{"formula": "ZnIrTeO6", "space_group": "P-31c", "property": "phonon spectrum", "method": {"name": "harmonic phonons by finite displacements in r²SCAN", "program": "The DFT code for the forces and phonopy 4.13 for the interpolation, with our own scripts for the force constants and sums", "known_error": "In our tests of r²SCAN on magnetic insulators, mostly with a U, the highest optical frequency at Γ, without any longitudinal shift, was typically 1% from the measured one and at worst 35% (17 crystals), and the entropy, which lacks the spins' part, up to 22% too low (4)."}, "notes": ["The force constants are from frozen waves at 8 distinct wavevectors, on a superlattice that is at least 10 Å across.", "In its magnetic state the force constants repeat in a cell 2 times the primitive one, in which modes are counted.", "The modes are counted in a larger cell than the crystal's primitive one, and each wave holds several of the crystal's own. So Γ, the zone's boundary and a wave that doubles the cell are here the larger cell's, and no frequency counts as the crystal's value at one of those.", "The sums over the modes are given whether or not the crystal survives to each temperature, and leave out anharmonicity, thermal expansion and the spins' part.", "An instability between the calculated wavevectors could be missed, as could a weak one to a uniform strain.", "The Debye temperature is that of a Debye spectrum with the same mean frequency, and can lie far from the usual one, which rests on the sound waves.", "Wavevectors q are in the reciprocal axes of the conventional cell.", "The values leave out spin–orbit coupling.", "The remaining notes are on the crystal's structure and ground state.", "The magnetic orders were compared without spin–orbit coupling, which is strong on Ir, and can change which is lowest.", "r²SCAN can choose the wrong magnetic order, or give one to a crystal that really has none."], "caution": "Some of these results are doubtful; see the notes after them.", "structure": {"cell": {"a": 5.161, "c": 8.815}, "sites": [["Zn", "2b", 0, 0, 0], ["Ir", "2c", "1/3", "2/3", 0.25], ["Te", "2d", "2/3", "1/3", 0.25], ["O", "12i", 0.0055, 0.3515, 0.6323]], "relaxed_in": "r²SCAN", "starting_structure": "a calculated one from the Alexandria database"}, "values": {"has_imaginary_modes": false, "highest_frequency_cm-1": 690, "dispersion_in_the_larger_cell_cm-1": {"(ζ, 0, 0)": {"ζ = 0": [0, 0, 0, 64, 66, 83, 88, 96, 98, 107, 116, 118, 119, 122, 124, 130, 132, 132, "…", 658, 669, 679, 680, 690], "ζ = 1/8*": [21, 32, 57, 69, 71, 80, 83, 90, 94, 108, 117, 117, 122, 126, 127, "…", 654, 672, 678, 681, 688], "ζ = 1/4": [44, 44, 61, 61, 84, 84, 96, 96, 106, 106, 110, 110, 122, 122, 131, 131, 135, 135, 138, 138, 145, 145, 147, 147, 155, 155, 161, 161, 224, 224, "…", 638, 638, 642, 642, 648, 648, 676, 676, 685, 685]}, "(ζ, ζ, 0)": {"ζ = 0": [0, 0, 0, 64, 66, 83, 88, 96, 98, 107, 116, 118, 119, 122, 124, 130, 132, 132, "…", 658, 669, 679, 680, 690], "ζ = 1/3*": [58, 69, 89, 95, 102, 104, 105, 106, 110, 111, 112, 119, 120, 122, 124, "…", 651, 677, 681, 682, 683], "ζ = 1/2": [83, 83, 90, 90, 95, 95, 100, 100, 109, 109, 116, 116, 124, 124, 127, 127, 130, 130, 136, 136, 141, 141, 164, 164, 177, 177, 187, 187, 215, 215, "…", 630, 630, 648, 648, 652, 652, 680, 680, 681, 681]}, "(0, 0, ζ)": {"ζ = 0": [0, 0, 0, 64, 66, 83, 88, 96, 98, 107, 116, 118, 119, 122, 124, 130, 132, 132, "…", 658, 669, 679, 680, 690], "ζ = 1/4*": [23, 23, 42, 58, 59, 85, 89, 95, 97, 104, 108, 116, 123, 125, 125, "…", 655, 672, 679, 680, 687], "ζ = 1/2": [43, 43, 44, 44, 78, 78, 89, 89, 96, 96, 112, 112, 125, 125, 130, 130, 133, 133, 142, 142, 146, 146, 149, 149, 165, 165, 177, 177, 209, 209, "…", 640, 640, 647, 647, 648, 648, 679, 679, 680, 680]}}, "density_of_states": {"bin_width_cm-1": 40, "percent_of_modes": [0, 2, 8, 12, 3, 5, 7, 6, 7, 3, 1, 3, 7, 10, 10, 8, 5, 2]}, "mean_frequency_cm-1": 374, "mean_frequency_by_element_cm-1": {"Zn": 136, "Ir": 200, "Te": 232, "O": 467}, "debye_temperature_of_the_mean_frequency_K": 718, "widest_gap_cm-1": 50, "branch_groups": [{"branches": 28, "range_cm-1": [0, 187], "kinetic_energy_percent": {"Zn": 41, "Ir": 28, "Te": 20, "O": 11}}, {"branches": 32, "range_cm-1": [200, 406], "kinetic_energy_percent": {"O": 73, "Te": 16}}, {"branches": 44, "range_cm-1": [456, 658], "kinetic_energy_percent": {"O": 95}}, {"branches": 4, "range_cm-1": [668, 690], "kinetic_energy_percent": {"O": 94}}], "zero_point_energy_meV_per_atom": 69.6, "vibrational_free_energy_meV_per_atom": {"50 K": 69, "100 K": 68, "200 K": 59, "298 K": 44, "600 K": -40, "1000 K": -205}, "vibrational_entropy_J_per_K_mol_atoms": {"50 K": 1.2, "100 K": 4.6, "200 K": 12.0, "298 K": 18.6, "600 K": 33.4, "1000 K": 45.5}, "isochoric_heat_capacity_J_per_K_mol_atoms": {"50 K": 2.8, "100 K": 7.3, "200 K": 14.4, "298 K": 18.6, "600 K": 23.0, "1000 K": 24.2}, "isochoric_specific_heat_at_298_K_J_per_g_K": 0.348, "mean_on_site_force_constant_N_per_m": {"Zn": 78, "Ir": 690, "Te": 569, "O": 228}, "rms_displacement_along_one_axis_at_298_K_Å": {"Zn": 0.088, "Ir": 0.057, "Te": 0.059, "O": 0.076}, "rms_displacement_along_one_axis_at_0_K_Å": {"Zn": 0.045, "Ir": 0.026, "Te": 0.029, "O": 0.053}, "rms_displacement_by_axis_at_298_K_Å": {"Zn": {"c": 0.093, "perpendicular to c": 0.085}, "Ir": {"c": 0.064, "perpendicular to c": 0.052}, "Te": {"c": 0.066, "perpendicular to c": 0.055}, "O": {"c": 0.08, "perpendicular to c": 0.074}}}, "ground_state": {"method": "r²SCAN", "program": "dft", "energy_above_hull_meV_per_atom": 80, "magnetic_order": "antiferromagnetic", "kind_of_order_is_decided_in_this_method": false}, "notes_on_the_results": {"notes": ["With so small a gap the electrons are smeared by 0.15 eV, as a metal's are, which can put some of them across it.", "The band gap in r²SCAN is too small for Born charges, so the LO–TO splitting is left out near Γ, and the top of each band of modes may be too low. So may the highest frequency, and any gap between the bands may be too wide or not be real.", "At Γ the optical modes are at 64, 66, 83, 88, 96, 98, 107, 116, 118, 119, 122, 124, 130, 132, 132, 134, 137, 143, 151, 153, 159, 161, 167, 172, 183, 211, 214, 217, 228, 237, 240, 241, 257, 264, 264, 265, 271, 273, 281, 285, 287, 305, 306, 308, 310, 310, 329, 333, 345, 350, 357, 362, 364, 366, 391, 393, 401, 457, 464, 472, 484, 490, 490, 500, 501, 508, 512, 522, 523, 527, 529, 534 (×2), 535, 536, 543, 553, 554, 558, 563, 565, 567, 568, 580, 585, 591, 596, 598, 602, 607, 609, 614, 616, 617, 624, 629, 630, 645, 652, 655, 658, 669, 679, 680 and 690 cm⁻¹.", "On the zone's boundary, where a wave doubles the cell, the lowest mode at each point is 43 cm⁻¹ at q = (0, 0, 1/2), 44 cm⁻¹ at q = (1/4, 0, 0), 67 cm⁻¹ at q = (1/4, 0, 1/2), 83 cm⁻¹ at q = (1/2, 0, 0), 86 cm⁻¹ at q = (1/4, 1/4, 1/2), 86 cm⁻¹ at q = (1/4, 1/4, 0) and 90 cm⁻¹ at q = (1/2, 0, 1/2). The softest has 42% of its kinetic energy on Ir, 28% on Te and 20% on O, and moves the atoms mostly perpendicular to c.", "The forces are those of its calculated antiferromagnetic order at 0 K.", "The dispersion's lines are in the reciprocal axes of the conventional cell, and run from Γ up to the wave that doubles the cell in which modes are counted, so each point also has the modes that are folded onto it. A point with * is interpolated, which is least sure for the lowest branches, and can make a real mode imaginary. The moments make some equivalent directions unlike. Each line is only one of those, and its indices don't say which. Without the LO–TO splitting, its longitudinal modes may be too low at ζ = 0, and any interpolated point is less sure. Only the lowest and the highest modes are listed, and … stands for the rest.", "The remaining notes are on the crystal's structure and ground state.", "The magnetic order is undecided, since the lowest states are too close to rank with confidence.", "The gap depends on the order: in r²SCAN and on the same k-points, another state, with a net moment of 1.0 μB per formula unit, has a gap that is 0.10 eV narrower.", "A distortion to a lower symmetry strains the crystal by up to 0.5% and shifts atoms by up to 0.04 Å, which is averaged out in the structure that is given.", "The ground state's band edges weren't searched for again with spin–orbit coupling, so its gap with that may be too wide.", "Without a U, the gap in r²SCAN of a compound with moments on an open d shell can be several times too narrow."]}, "run_times": {"this_property": ["r²SCAN single point, 248 runs (spin-polarised): from 80 s (36 atoms, 128 k-points) to 5.0 min (72 atoms, 64 k-points) on 16 vCPUs, summing to 13 h.", "phonopy, phonon spectrum and thermal properties from given force constants (36 atoms): 4 s on 4 vCPUs (AMD EPYC).", "phonopy, phonon density of states from given force constants (36 atoms): 3 s on 4 vCPUs (AMD EPYC).", "phonopy, phonon dispersion from given force constants (36 atoms): 2 s on 4 vCPUs (AMD EPYC).", "Together these used 209 vCPU-hours."]}}